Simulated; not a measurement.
{"formula": "Ag2SnTeO6", "space_group": "C2/m", "property": "refractive index and optical absorption", "method": {"name": "r²SCAN by independent particles, moved to HSE06's gap, without excitons, local fields, phonons or spin–orbit coupling", "program": "dft", "known_error": "In our tests on 54 crystals with direct gaps over 1.2 eV, it missed the refractive index measured below the gap by 3% on average, while Abbe numbers were about a quarter too high, and absorption near the edge was often only half the measured."}, "notes": ["The onsets share the error of HSE06's gap. In our tests on 80 compounds of Cu or Ag, HSE06 missed the measured gap by 0.35 eV on average, and was usually too narrow.", "The remaining notes are on the crystal's structure and ground state.", "The ground state's two gaps alone don't show whether spin–orbit coupling has inverted the bands.", "r²SCAN puts Cu's and Ag's filled d levels too high, so such a compound's gap is typically 0.8 to 1.5 eV too narrow, and can close."], "caution": "Some of these results are doubtful; see the notes after them.", "values": {"refractive_index_at_long_wavelengths": 2.28, "electronic_permittivity": 5.18, "refractive_index_at_589_nm": 2.58, "refractive_index_at_589_nm_by_polarisation": {"along b": 2.43, "at 13° from c": 2.59, "at 49° from a": 2.71}, "birefringence_at_long_wavelengths": 0.121, "birefringence_at_589_nm": 0.274, "abbe_number": null, "onset_of_direct_absorption_at_1_per_μm_eV": 1.81, "onset_above_band_gap_eV": 0.86, "onset_of_direct_absorption_at_10_per_μm_eV": 2.54, "direct_absorption_at_589_nm_per_μm": 4.5, "efficiency_of_an_ideal_solar_cell_0.5_μm_thick_by_direct_absorption_percent": 13.1}, "structure": {"cell": {"a": 9.525, "b": 5.589, "c": 5.535, "beta": 125.44}, "sites": [["Ag", "4i", 0.2501, 0, 0.7432], ["Sn", "2a", 0, 0, 0], ["Te", "2d", 0, 0.5, 0.5], ["O", "4i", 0.2589, 0, 0.164], ["O", "8j", 0.0507, 0.2573, 0.311]], "relaxed_in": "r²SCAN", "starting_structure": "a calculated one from the Open Quantum Materials Database"}, "ground_state": {"method": "r²SCAN", "program": "dft", "energy_above_hull_meV_per_atom": 71, "magnetic_order": "none"}, "notes_on_the_results": {"notes": ["Every transition is moved up by 0.86 eV, which makes the least direct gap 1.05 eV, as in HSE06. The band gap in HSE06 is 0.95 eV, and without phonons nothing is absorbed between the two.", "The transition across r²SCAN's least direct gap, at Γ, is forbidden or nearly so: its Kane energy 2|p|²/m is under 0.01 eV. The first transition at that point whose mean Kane energy is 1 eV or more lies 2.36 eV higher.", "Direct absorption that is under 1 per μm, but can still matter in a thick piece, begins at the least direct gap of 1.05 eV.", "Some polarisation reaches 1 per μm at 1.78 eV, and at 2.07 eV all of them do, a spread of 0.29 eV. The first polarisation lies at 3° from c and the last perpendicular to the bc plane, 89° apart.", "Up to 8 eV, the mean ε₂, smoothed by 0.1 eV, has a peak of 2.4 at 3.1 eV.", "Light of 589 nm lies above the direct gap, so the index there is the real part of a complex one, which we haven't tested and which can change fast with the wavelength. The mean index doesn't rise from 656 nm to 486, where it is 2.53 and 2.50, so it has no Abbe number.", "Sunlight (AM1.5G) offers 51.0 mA/cm² above the band gap of 0.95 eV, of which a film 500 nm thick on a mirror, with no reflection at its front, absorbs 22.3 by direct transitions. With only the radiative loss of a perfect absorber with that gap, a film's efficiency would be 13.1%. That is as uncertain as the absorption near the edge.", "The shift exceeds the gap that it corrects, so the strength of the absorption near the edge is uncertain. If p, d or f levels of Te form a band edge, spin–orbit coupling mixes them, which can brighten a weak or forbidden transition, though not one that parity forbids, and can shrink the spread between polarisations.", "The remaining notes are on the crystal's structure and ground state.", "The crystal's relaxation began in space group P2_1/c with 20 atoms in the primitive cell, and ended within 0.03 Å of the higher symmetry of space group C2/m."]}, "run_times": {"this_property": ["HSE06 single point with band energies (10 atoms, 5×5×5 k-mesh, bands at 6 k-points): 23 s on 16 vCPUs (AMD EPYC).", "HSE06 single point (10 atoms, 5×5×5 k-mesh): 15 s on 16 vCPUs (AMD EPYC).", "r²SCAN single point with independent-particle optics (10 atoms, 8×8×8 k-mesh, 80 bands, k·p interpolation between the k-points): 25 s on 16 vCPUs (AMD EPYC).", "r²SCAN single point with independent-particle optics (10 atoms, 8×8×8 k-mesh, 1 k-point for the optics, 12 empty bands): 12 s on 16 vCPUs (AMD EPYC).", "Together these used 20 vCPU-minutes."]}}